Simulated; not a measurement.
{"material": "A free film of rutile (P4₂/mnm) GeO2 with (101) faces, 6 layers of cations thick, in a 2×1 cell, at its crystal's own lattice, with 2 × (HCl taken up) on each face of the cell", "series": ["A free film of a compound in the phase rutile (P4₂/mnm) with (101) faces, 6 layers of cations thick, in a 2×1 cell, at its crystal's own lattice, with 2 × (HCl taken up) on each face of the cell. What changes is the compound.", "A free film of rutile (P4₂/mnm) GeO2 with (101) faces, 6 layers of cations thick, in a 2×1 cell, at its crystal's own lattice, with both faces ended alike. What changes is the ending."], "method": "Plane-wave PAW DFT in VASP 6.6.1, with static nuclei and a 600 eV cutoff, on a neutral periodic film of Ge24O48Cl4H4 with 14 Å of vacuum and a dipole correction. It was cut from the crystal's r²SCAN+rVV10 structure (indexed on a cell of 4.404, 4.404 and 2.875 Å at 90.0°, 90.0° and 90.0°), with a face of 8.808 × 5.259 Å at 90.0°. Energies are on a 1×3 k-mesh that is shifted off Γ. Levels are on a 2×4 one with Γ, which can miss a band's edge, and so are HSE06's energies, as differences from r²SCAN+rVV10's. One-shot HSE06 is HSE06's energy and levels on r²SCAN+rVV10's orbitals, without self-consistency. There is no vibrational energy, substrate or electrode. The learned potential PET-MAD, with an electrostatic term of ours, relaxed 716 arrangements of a face on 2 cuts of the crystal, with the inside held, and then 60 whole films. It also relaxed 3 starts made from the forms that like films take at another thickness or strain, in a smaller cell or in a like compound. With steps from PET-MAD, r²SCAN+rVV10 relaxed 5 structures, and this is the lowest that keeps the phase. The others ended +1.43, +1.56, +1.58 and +1.64 eV from it. No larger cell was searched, and no other phase unless this film or a like one fell into it. Its cations were cut only as they can be in the face's smallest cell. Every atom was free, with no symmetry. The other functionals' values are single points on that structure and on its crystal's. By our own marks, a film keeps its phase if at most a twentieth of its middle layers' bonds break, as few are new, and as vectors they lie within 0.35 Å of the crystal's on average. A bond that moves by over 1.2 Å counts as broken.", "known_errors": ["We have no measured energy for this sort of ending.", "The crystals' ionisation energies in HSE06, one-shot or self-consistent, against 9 from photoemission on oxides and GaN: 7% off on average (our mark is 10%), and 3 are too large in size; the changes between them are 71% off (mark 50%), and 24 of 27 go the right way. This missed our marks.", "A search with twice the effort, from another seed, found a lower form, by over 0.02 J/m², in 3 of 34 films with an ending or moved ions that keep their phase. The largest gain was 0.09 J/m², or 8% of their mean surface energy.", "The records give the forms so found, but a film with no such start may have missed as much.", "With hydrogen on the faces, the levels depend on which of several nearly tied arrangements is lowest. In 33 of our first 94 watered films with several forms, those within 0.1 eV of each other differed by over 0.5 eV in the vacuum's step, and by up to 1.9 eV, or 30% of an ionisation energy.", "In PBEsol, Quantum ESPRESSO's energies for each area differ from VASP's by 1.1% on average, in 82 of our bare films.", "On average over the 15 of our bare GeO2 films that had both, one-shot HSE06 differs from self-consistent HSE06 by 0.5% in the energy for each area, +0.01 eV (+0.1%) in the ionisation energy and -0.02 eV (-0.6%) in the gap."], "doubts": ["It was cut through a plane of cations, which left at least one face grooved or stepped, with its outer plane only partly filled. Its layers here are equal groups of cations in order of their heights as cut, and one may span two planes."], "thickness_at_the_crystal's_density_nm": 1.44, "r²SCAN+rVV10_phase": "Of the 84 bonds that its middle has as cut, it has broken 0, and it has made 0 new. As vectors they lie 0.02 Å from the crystal's. The coordination there is 6.0. So it keeps its phase.", "energies": {"about": "The film's energy over that of its crystal and the gases, for the area of its two faces, so it's their mean. The cell takes up 4 HCl, as free molecules at 0 K.", "surface_energy_J_per_m2": {"r²SCAN+rVV10": 0.617, "r²SCAN": 0.457, "PBEsol": 0.34, "LDA": 0.392, "one-shot HSE06": 0.332, "spread_as_percent_of_the_main_value": 46}, "the_compound's_usual_phase": "rutile (P4₂/mnm)", "the_film's_energy_over_that_phase's_crystal_and_the_gases_meV_per_cation": {"r²SCAN+rVV10": 148.8, "r²SCAN": 110.2, "PBEsol": 81.9, "LDA": 94.3, "one-shot HSE06": 80.1}, "coverage": "4.32 × (HCl taken up) per nm²", "energy_of_the_change_from_the_bare_film_eV": {"for": "each (HCl taken up)", "r²SCAN+rVV10": -2.092, "r²SCAN": -1.929, "PBEsol": -1.832, "LDA": -2.244, "one-shot HSE06": -1.836, "methods_agree_on_the_sign": "yes"}}, "r²SCAN+rVV10_stress": {"about": "The film's stress beyond its crystal's, as the mean of its two faces. It's positive where a face would shrink, and x is along the cell's first axis.", "surface_stress_N_per_m": {"xx": -2.43, "yy": -3.83, "xy": -0.01}}, "levels_eV": {"the_top's_vacuum_over_the_bottom's": {"r²SCAN+rVV10": 0.0, "r²SCAN": 0.0, "PBEsol": 0.0, "LDA": 0.0}, "about_the_edges": "Against the vacuum beside each face. The film's own edges are its last filled and first empty levels, wherever in the film they lie. The crystal's edges are those of the bulk, placed by the mean potential at the middle layers' cations, so they leave out surface states and confinement.", "the_film's_own_edges": {"r²SCAN+rVV10": {"top": {"ionisation_energy": 6.93, "electron_affinity": 4.05}, "bottom": {"ionisation_energy": 6.93, "electron_affinity": 4.04}, "gap": 2.88}, "one-shot HSE06": {"top": {"ionisation_energy": 7.82, "electron_affinity": 3.72}, "bottom": {"ionisation_energy": 7.82, "electron_affinity": 3.72}, "gap": 4.1}}, "the_crystal's_edges": {"r²SCAN+rVV10": {"top": {"ionisation_energy": 6.86, "electron_affinity": 4.4}, "bottom": {"ionisation_energy": 6.86, "electron_affinity": 4.4}, "gap": 2.46}, "one-shot HSE06": {"top": {"ionisation_energy": 7.76, "electron_affinity": 4.08}, "bottom": {"ionisation_energy": 7.76, "electron_affinity": 4.08}, "gap": 3.68}}, "change_in_the_crystal's_ionisation_energy_from_the_bare_film_as_the_faces'_mean": {"r²SCAN+rVV10": -0.89, "one-shot HSE06": -0.89, "methods_agree_on_the_sign": "yes"}}, "r²SCAN+rVV10_structure": {"about": "Coordinations are Hoppe's effective ones, with their weighted bond lengths. An anion's charge is Bader's, with its hydrogens'. A face's anions are those down to 1.2 Å under its outer layer of cations.", "space_group_within_0.05_A": "P2_1", "its_cut_leaves_two_like_faces": true, "the_crystal": {"coordination": 6.0, "bond_A": 1.887, "bader_charge_e": 2.59, "anions": ["8 O on 3 cations at 1.89 Å, -1.30 e"]}, "layers_of_cations_from_the_top": {"coordination": [4.9, 6.0, 6.0, 6.0, 6.0, 4.9], "bond_A": [1.871, 1.884, 1.888, 1.888, 1.884, 1.871], "bader_charge_e": [2.45, 2.59, 2.59, 2.59, 2.59, 2.45]}, "each_face's_anions_and_any_foreign_ones_inside": {"top": ["2 Cl on 1 cation at 2.09 Å, -0.49 e", "4 O on 2 cations at 1.79 Å, -1.24 e", "2 O on 3 cations at 1.88 Å, -1.30 e", "2 OH on 2 cations at 1.88 Å, -0.62 e"], "bottom": ["2 Cl on 1 cation at 2.09 Å, -0.49 e", "4 O on 2 cations at 1.79 Å, -1.24 e", "2 O on 3 cations at 1.88 Å, -1.30 e", "2 OH on 2 cations at 1.88 Å, -0.62 e"]}, "cell_A": [[8.808, 0.0, 0.0], [0.0, 5.259, 0.0], [0.0, 0.0, 31.7]], "fractional_positions": {"Cl": "0.0737 0.3228 0.7794; 0.5738 0.3228 0.7794; 0.3233 0.9574 0.2206; 0.8232 0.9575 0.2206", "Ge": "0.9766 0.2872 0.7195; 0.4766 0.2873 0.7195; 0.7569 0.4907 0.6533; 0.2569 0.4908 0.6533; 0.5010 0.9836 0.6513; 0.0010 0.9836 0.6513; 0.2538 0.1910 0.5761; 0.7538 0.1910 0.5761; 0.5054 0.6878 0.5757; 0.0054 0.6878 0.5757; 0.2547 0.8903 0.5002; 0.7547 0.8903 0.5002; 0.5048 0.3895 0.4998; 0.0048 0.3895 0.4998; 0.2553 0.5919 0.4243; 0.7553 0.5919 0.4243; 0.0037 0.0888 0.4239; 0.5037 0.0888 0.4239; 0.2508 0.2962 0.3488; 0.7508 0.2962 0.3488; 0.5065 0.7891 0.3467; 0.0066 0.7891 0.3467; 0.2262 0.9929 0.2806; 0.7262 0.9928 0.2806", "O": "0.3417 0.5057 0.7061; 0.8417 0.5057 0.7061; 0.4064 0.9894 0.7038; 0.9063 0.9894 0.7037; 0.1064 0.2698 0.6751; 0.6063 0.2698 0.6751; 0.6545 0.7763 0.6743; 0.1545 0.7763 0.6743; 0.4082 0.6979 0.6288; 0.9082 0.6979 0.6288; 0.3512 0.2019 0.6287; 0.8511 0.2019 0.6287; 0.1580 0.4762 0.5998; 0.6580 0.4762 0.5998; 0.5996 0.9765 0.5987; 0.0996 0.9765 0.5987; 0.3508 0.9028 0.5530; 0.8508 0.9028 0.5530; 0.4078 0.4028 0.5527; 0.9078 0.4028 0.5527; 0.1579 0.1770 0.5231; 0.6579 0.1770 0.5231; 0.1018 0.6756 0.5231; 0.6018 0.6756 0.5231; 0.3518 0.6042 0.4769; 0.8518 0.6042 0.4769; 0.4078 0.1029 0.4769; 0.9078 0.1029 0.4769; 0.1577 0.8770 0.4473; 0.6577 0.8770 0.4473; 0.1008 0.3770 0.4470; 0.6008 0.3771 0.4470; 0.3495 0.3034 0.4013; 0.8495 0.3034 0.4013; 0.4078 0.8037 0.4002; 0.9078 0.8037 0.4002; 0.1009 0.0780 0.3714; 0.6010 0.0780 0.3714; 0.1580 0.5819 0.3713; 0.6580 0.5819 0.3713; 0.4042 0.5037 0.3258; 0.9042 0.5036 0.3258; 0.8560 0.0101 0.3249; 0.3560 0.0101 0.3249; 0.1561 0.2907 0.2963; 0.6561 0.2907 0.2963; 0.5913 0.7744 0.2939; 0.0913 0.7744 0.2939", "H": "0.2314 0.8700 0.6913; 0.7314 0.8700 0.6913; 0.9812 0.4100 0.3087; 0.4811 0.4100 0.3087"}}, "notes_on_the_results": {"doubts": ["It lies on another cut of the crystal than the one that breaks the fewest bonds, on which it ended higher or left its phase. Like films may lie on either cut, and a difference between them can be mainly due to that.", "The bare film that its change counts from lies on another cut of the crystal, so that change includes rearranging the film from one cut to the other."]}, "run_times": ["a crystal's r²SCAN+rVV10 relaxation in VASP, with steps from PET-MAD (6 atoms): 347 s on 16 vCPUs (AMD EPYC).", "a search of the faces with the learned potential PET-MAD, 6 runs (36 to 80 atoms): 97 to 314 s each on 16 vCPUs (AMD EPYC, Intel Xeon).", "a film's r²SCAN+rVV10 relaxation in VASP, with steps from PET-MAD, 3 runs (36 atoms): 451 to 1,092 s each on 16 vCPUs (Intel Xeon).", "a film's r²SCAN+rVV10 relaxation in VASP, with steps from PET-MAD, 5 runs (80 atoms): 482 to 1,306 s each on 32 vCPUs (AMD EPYC, Intel Xeon).", "relaxations with the learned potential PET-MAD, 4 runs (36 to 80 atoms): 30 to 37 s each on 8 vCPUs (AMD EPYC, Intel Xeon).", "a film's single points in VASP, in r²SCAN+rVV10, r²SCAN, PBEsol and the LDA, with Bader's charges by critic2 (80 atoms): 1,620 s on 32 vCPUs (Intel Xeon).", "a film's one-shot HSE06 single point in VASP, after one in r²SCAN+rVV10 (80 atoms): 2,270 s on 32 vCPUs (Intel Xeon).", "a crystal's single points in VASP, in r²SCAN+rVV10, r²SCAN, PBEsol and the LDA, with Bader's charges by critic2, 2 runs (6 to 12 atoms): 152 to 303 s each on 8 vCPUs (AMD EPYC, Intel Xeon).", "a crystal's one-shot HSE06 single point in VASP, after one in r²SCAN+rVV10, 3 runs (6 to 12 atoms): 217 to 763 s each on 16 vCPUs (AMD EPYC, Intel Xeon).", "a crystal's single points in VASP, in r²SCAN+rVV10, r²SCAN, PBEsol and the LDA, with Bader's charges by critic2 (6 atoms): 267 s on 16 vCPUs (AMD EPYC).", "a film's single points in VASP, in r²SCAN+rVV10, r²SCAN, PBEsol and the LDA, with Bader's charges by critic2 (36 atoms): 723 s on 16 vCPUs (Intel Xeon).", "a film's one-shot HSE06 single point in VASP, after one in r²SCAN+rVV10 (36 atoms): 1,632 s on 16 vCPUs (AMD EPYC).", "a molecule's r²SCAN+rVV10 relaxation in VASP, and its single points in the other functionals (2 atoms): 239 s on 16 vCPUs (AMD EPYC)."]}